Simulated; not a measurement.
{"subject": "A step of wet etching: the Y–O bond of Y(OH)₂(H₂O)–OY(OH)₂(H₂O), attacked in water by H₃O⁺ (hydrolysis), with 3 further water molecules", "context": "The cluster is a free molecule that stands for one site of Y₂O₃, with no lattice to hold it. A metal starts with at most four neighbours here, fewer than it has in many solids, and so may react far more easily than its film. Its levels include its uptake of water, which is taken to be fast, so they aren't like for like with a nonmetal's. It can take up only the case's own few waters, which it shares with any second metal, so it may still have too few. The etchant is met in acid baths. Clusters and etchants are crossed systematically, so this needn't be a workable etch, and one step's rate isn't a film's etch rate.", "cluster_smiles": "[OH][Y]([OH])(<-[OH2])[O:2][Y:1]([OH])([OH])<-[OH2]", "etchant_smiles": "[OH3+:3]", "numbered_atoms": "1 is the centre, 2 leaves it, and 3 or an atom like it attacks. Protons on N, O, S and halogens are free to move, so the names are of the starting forms.", "total_charge": 1, "method": {"search": "A learned potential (OrbMol-v2), with a correction for the solvent that we fitted to DFT, searched at random for the complexes, intermediates and saddles, with protons passing directly or by way of the other molecules. It kept only paths on which the named etchant breaks the named bond, though a water may bind the centre too, and which leave the cluster's other bonds whole. So an attack by another of the molecules, on another bond or on a capping group may be faster. It also left out structures with a further bridge to a metal, which can be much lower. Most of that search ran on a quicker network that we taught to copy the potential, which then refined the lowest. A second search tried more of the waters on each metal, and other ways of sharing them and their protons, at the minima and saddles of the likelier paths, and a third did so again at those that then seemed to decide the barrier. DFT converged those that seemed clearly lower, and ωB97M-V chose among them. B3LYP-D4 binds each of a metal's ligands about 10 kJ/mol more weakly than ωB97M-V. That, and its liking for H₃O⁺, were then allowed for in choosing those forms, the paths and the side wells. All structures are closed shells, so no path by way of radicals, or of the solid's own electrons and holes, was searched.", "structures_and_vibrations": "B3LYP-D4 in PySCF, in a C-PCM continuum of water with SMD's radii (but at least 2 Å for metals), then converged the lowest candidates, followed each saddle downhill to both its ends by relaxations in short steps, and gave the vibrations, by differences of its forces. Its basis is def2-SVP on H to F, and def2-TZVP on heavier atoms without the main groups' f functions, with diffuse functions on N, chalcogens and halogens. Every structure, vibration and energy here is from DFT or beyond. ", "energies": "Final energies are single points by PySCF, in the def2-TZVPD basis with density fitting, in SMD's continuum of water at 25 °C, with SMD18's radii for Br and I and at least 2 Å for each metal. Elements past Kr have def2's scalar-relativistic core potentials, and there is no other relativity, no spin–orbit coupling and no counterpoise correction. The second continuum is C-PCM, with 1.2 times the van der Waals radii (1.32 Å for H, and at least 2.4 Å for metals) and no surface tensions. The values in a vacuum are on the same structures. There most ions with two or more negative charges don't bind their last electrons, which only the basis holds in. CCSD(T) is a composite estimate of its basis limit in a vacuum, with ωB97M-V's solvation energy added: Hartree–Fock in quadruple zeta, MP2's correlation extrapolated from triple and quadruple zeta (both by PySCF), and Psi4's DLPNO-CCSD(T) less its local MP2 in triple zeta, with its normal cut-offs, but for a tight one on pairs and looser ones on triples. The bases are jun-cc-pV(n+d)Z for H, B to F and Al to Cl, cc-pwCVnZ for the d block, and aug-cc-pwCVnZ less its highest diffuse shell for the heavier p block, with core potentials from Cu on. The d block's outer cores and the heavier p block's d shells are correlated, and other cores are frozen. On 14 small reactions of ours, the local approximation was 0.014 eV (0.6% of their mean size) from canonical CCSD(T) on average, and at most 0.04 eV (3%), and bound every complex a little too weakly. ωB97M-V was repeated in def2-QZVPPD, as a check of the basis. Psi4 repeated ωB97M-V as a second code, with PCMSolver's IEF-PCM on the same spheres, in the median of five tilings. It began from PySCF's orbitals in a small basis, and took from PySCF SMD's surface tensions and any core potentials' integrals.", "charges_and_bond_orders": "Charges, Wiberg's bond orders (both in intrinsic atomic orbitals) and frontier levels are ωB97M-V's in SMD. Atoms are numbered by their lines in that point's own structure, and angles are in degrees.", "free_energies": "A free energy adds to each method's energy the zero-point and thermal terms of a rigid rotor and harmonic oscillator, with Grimme's free-rotor entropy for soft modes, at 1 mol/L. Each state is the lowest arrangement that was found for it, with no symmetry number or entropy of conformers, so values are for one bond. Changes of conformer and of hydrogen bonds, the moves of protons away from an intermediate's centre or within the reactants' and products' complexes, and a metal's uptake of water are all taken to be fast.", "barriers_and_rates": "The barrier is the largest rise in free energy along the path, from the separate reactants, their complex, or any intermediate that is reached before that rise's top. B3LYP-D4, with estimated thermal terms, judges which minima off the path are so reached. But where such a minimum seemed deep enough to raise the barrier, and its way in lay within about 30 kJ/mol of that top, ωB97M-V at 25 °C settles it for all methods. Every method's barrier is along the path that is lowest by ωB97M-V, which needn't be its own lowest. Rates are Eyring's, with no tunnelling or recrossing. The continuum is that of pure water at 25 °C at every temperature, which is a rough stand-in for a hot or concentrated bath, and its own entropy is counted in the energy. Bringing molecules together costs a gas's entropy here, so a barrier from the separate reactants probably grows too fast with temperature, by roughly 15 kJ/mol in 100 K, and these rates give no reliable activation energy."}, "known_errors": "These calculations missed their check against measurements, in every method. On 31 measured rates of molecules in water, ωB97M-V's barriers are 13 kJ/mol (17%) off on average, which is over a hundredfold in rate. It orders 49 of 53 clearly different pairs of molecules' rates rightly, but its differences are about as far off as the measured ones are large. Against 19 etch rates of Si, Ge and their compounds, each taken as one site's barrier, it's 27 kJ/mol (30%) off, and orders only 16 of 21 clear pairs rightly, so it doesn't predict selectivities. Its 22 activation energies are 30 kJ/mol (51%) too low on average. No molecule tested an oxidation, fluoride's attack on Si, or any bond of Si or Ge but Si–O, and nothing tested HfO₂, ZrO₂, a low-k film or any III–V compound but AlN. For metals, ωB97M-V's barriers are 15 kJ/mol (29%) too low on average for eight exchanges on dissolved Al and Ga. Against nine etch rates of metals' oxides they are 44 (54%) too low, and order only 8 of 14 clear pairs rightly. Water's own path also runs in such a bath, so a barrier above water's doesn't mean that this etchant slows the step. In our own tests, three new searches in place of the one, with an earlier and less thorough way of following them up, moved 102 barriers by 4 kJ/mol (6%) on average, 13 of them by over 10, and by at most 26. Converging and vibrating the structures again in a triple-zeta basis on every atom moved 21 smaller cases' barriers by 1.2 kJ/mol (1.4%) on average, and by at most 4. The forces leave out the grid's response. Adding it, on a finer grid, moved 34 structures' free energies by 0.3 kJ/mol on average (0.4% of a typical barrier), and by at most 3.", "separate_reactants": {"about": "The zero of every level is the cluster alone at 1 mol/L, and the etchant together with its waters at 1 mol/L, each in the continuum. The cluster's form has OH(Y) and OH(Y)(Y) in place of the named form's O(Y)(Y) and OH₂(Y), since none was found that is clearly lower by ωB97M-V. Its metal has taken up no more water there, so the other levels include any that it then binds.", "cluster": {"centre": "Y6", "centre's_charge": 1.62, "centre's_neighbours": [{"atoms": "Y6–O5", "group": "OH(Y), which leaves", "length_ang": 2.226, "bond_order": 0.5, "charge": -0.84, "hydrogen_bonds_accepted": 0}, {"atoms": "Y6–O7", "group": "OH", "length_ang": 2.124, "bond_order": 0.77, "charge": -0.94, "hydrogen_bonds_accepted": 0, "angle_from_the_leaving_atom": 111}, {"atoms": "Y6–O8", "group": "OH₂", "length_ang": 2.311, "bond_order": 0.38, "charge": -0.75, "hydrogen_bonds_accepted": 0, "angle_from_the_leaving_atom": 98}, {"atoms": "Y6–O9", "group": "OH", "length_ang": 2.131, "bond_order": 0.74, "charge": -0.95, "hydrogen_bonds_accepted": 0, "angle_from_the_leaving_atom": 109}], "highest_filled_eV": -10.393, "lowest_empty_eV": 0.466, "imaginary_modes_counted_as_real_per_cm": ["24i"]}, "etchant_with_its_waters": {"molecules": "H₃O⁺ + 3 H₂O", "highest_filled_eV": -12.24, "imaginary_modes_counted_as_real_per_cm": ["30i"]}}, "mechanism": "hydrolysis, in which the metal's uptake of water isn't counted as a step of its own", "lowest_path_found": [{"point": "the reactants' complex", "molecules": "Y₂H₁₇O₁₁⁺", "free_energy_at_25_C_kJ_per_mol": {"ωB97M-V": -135.5, "PBE0-D3(BJ)": -106.5, "r²SCAN-D4": -126.2, "LC-ωPBE-D3(BJ)": -121.9, "ωB97M-V in C-PCM": -189.1}, "energy_without_thermal_terms_by_ωB97M-V_kJ_per_mol": -215.8, "centre": "Y6", "centre's_charge": 1.43, "centre's_neighbours": [{"atoms": "Y6–O5", "group": "OH(Y), which leaves", "length_ang": 2.276, "bond_order": 0.45, "charge": -0.83, "hydrogen_bonds_accepted": 0}, {"atoms": "Y6–O1", "group": "OH₂", "length_ang": 2.439, "bond_order": 0.28, "charge": -0.74, "hydrogen_bonds_accepted": 0, "angle_from_the_leaving_atom": 76}, {"atoms": "Y6–O7", "group": "OH", "length_ang": 2.222, "bond_order": 0.54, "charge": -0.91, "hydrogen_bonds_accepted": 1, "angle_from_the_leaving_atom": 90}, {"atoms": "Y6–O8", "group": "OH₂", "length_ang": 2.423, "bond_order": 0.3, "charge": -0.69, "hydrogen_bonds_accepted": 0, "angle_from_the_leaving_atom": 161}, {"atoms": "Y6–O9", "group": "OH", "length_ang": 2.128, "bond_order": 0.81, "charge": -0.91, "hydrogen_bonds_accepted": 0, "angle_from_the_leaving_atom": 99}, {"atoms": "Y6–O12", "group": "OH₂", "length_ang": 2.46, "bond_order": 0.26, "charge": -0.75, "hydrogen_bonds_accepted": 0, "angle_from_the_leaving_atom": 98}], "imaginary_modes_counted_as_real_per_cm": ["39i"]}, {"point": "saddle 1", "what": "Between the two ends of its descents, Y6–O5 breaks.", "unstable_mode_per_cm": "71i", "that_mode_mostly_changes": ["O5–Y6"], "free_energy_at_25_C_kJ_per_mol": {"ωB97M-V": -91.1, "PBE0-D3(BJ)": -75.3, "r²SCAN-D4": -91.6, "LC-ωPBE-D3(BJ)": -83.4, "ωB97M-V in C-PCM": -123.4}, "energy_without_thermal_terms_by_ωB97M-V_kJ_per_mol": -178.1, "centre": "Y6", "centre's_charge": 1.5, "centre's_neighbours": [{"atoms": "Y6–O5", "group": "OH(Y), which leaves", "length_ang": 3.281, "bond_order": 0.07, "charge": -0.86, "hydrogen_bonds_accepted": 1}, {"atoms": "Y6–O7", "group": "OH", "length_ang": 2.195, "bond_order": 0.57, "charge": -0.89, "hydrogen_bonds_accepted": 1, "angle_from_the_leaving_atom": 82}, {"atoms": "Y6–O8", "group": "OH₂", "length_ang": 2.385, "bond_order": 0.31, "charge": -0.77, "hydrogen_bonds_accepted": 0, "angle_from_the_leaving_atom": 50}, {"atoms": "Y6–O9", "group": "OH", "length_ang": 2.23, "bond_order": 0.51, "charge": -0.86, "hydrogen_bonds_accepted": 2, "angle_from_the_leaving_atom": 85}, {"atoms": "Y6–O10", "group": "OH₂", "length_ang": 2.435, "bond_order": 0.29, "charge": -0.7, "hydrogen_bonds_accepted": 0, "angle_from_the_leaving_atom": 78}, {"atoms": "Y6–O12", "group": "OH", "length_ang": 2.126, "bond_order": 0.79, "charge": -0.92, "hydrogen_bonds_accepted": 0, "angle_from_the_leaving_atom": 163}], "other_imaginary_modes_counted_as_real_per_cm": ["48i"]}, {"point": "the products' complex", "molecules": "YH₁₀O₆⁺ + YH₇O₅", "free_energy_at_25_C_kJ_per_mol": {"ωB97M-V": -103.7, "PBE0-D3(BJ)": -89.9, "r²SCAN-D4": -103.1, "LC-ωPBE-D3(BJ)": -98.1, "ωB97M-V in C-PCM": -136.4}, "energy_without_thermal_terms_by_ωB97M-V_kJ_per_mol": -184.2, "centre": "Y6", "centre's_charge": 1.54, "centre's_neighbours": [{"atoms": "Y6–O5", "group": "OH₂(Y), which leaves", "length_ang": 3.717, "bond_order": 0, "charge": -0.74, "hydrogen_bonds_accepted": 0}, {"atoms": "Y6–O7", "group": "OH", "length_ang": 2.132, "bond_order": 0.78, "charge": -0.92, "hydrogen_bonds_accepted": 0}, {"atoms": "Y6–O8", "group": "OH", "length_ang": 2.215, "bond_order": 0.54, "charge": -0.9, "hydrogen_bonds_accepted": 1}, {"atoms": "Y6–O9", "group": "OH", "length_ang": 2.209, "bond_order": 0.55, "charge": -0.91, "hydrogen_bonds_accepted": 1}, {"atoms": "Y6–O12", "group": "OH₂", "length_ang": 2.399, "bond_order": 0.3, "charge": -0.74, "hydrogen_bonds_accepted": 0}, {"atoms": "Y6–O13", "group": "OH₂", "length_ang": 2.406, "bond_order": 0.31, "charge": -0.74, "hydrogen_bonds_accepted": 0}]}], "barrier": {"at_25_C_kJ_per_mol": {"ωB97M-V": 44.3, "PBE0-D3(BJ)": 31.1, "r²SCAN-D4": 34.7, "LC-ωPBE-D3(BJ)": 38.5, "ωB97M-V in C-PCM": 65.7}, "range_over_the_methods_kJ_per_mol": 34.6, "that_range_as_percent_of_ωB97M-V's_barrier": 78, "by_ωB97M-V_it_runs": "from the reactants' complex to saddle 1", "its_parts_by_ωB97M-V_kJ_per_mol": {"energy_in_a_vacuum": 72.3, "the_continuum": -34.6, "zero_point_energy": 0.6, "thermal_enthalpy": -6.0, "minus_T_times_entropy": 12.0}, "the_same_rise_by_the_structures'_B3LYP-D4_kJ_per_mol": 36.6, "the_same_rise_in_repeats_kJ_per_mol": {"ωB97M-V/def2-QZVPPD": 45.9, "ωB97M-V by Psi4": 44.9}}, "rates": [{"celsius": 25, "barrier_by_ωB97M-V_kJ_per_mol": 44.3, "log10_of_the_rate_per_second_with_1_mol_per_L_of_etchant": {"ωB97M-V": 5.0, "PBE0-D3(BJ)": 7.3, "r²SCAN-D4": 6.7, "LC-ωPBE-D3(BJ)": 6.0, "ωB97M-V in C-PCM": 1.3}}, {"celsius": 80, "barrier_by_ωB97M-V_kJ_per_mol": 46.3, "log10_of_the_rate_per_second_with_1_mol_per_L_of_etchant": {"ωB97M-V": 6.0, "PBE0-D3(BJ)": 8.0, "r²SCAN-D4": 7.5, "LC-ωPBE-D3(BJ)": 6.9, "ωB97M-V in C-PCM": 2.9}}, {"celsius": 160, "barrier_by_ωB97M-V_kJ_per_mol": 49.2, "log10_of_the_rate_per_second_with_1_mol_per_L_of_etchant": {"ωB97M-V": 7.0, "PBE0-D3(BJ)": 8.6, "r²SCAN-D4": 8.2, "LC-ωPBE-D3(BJ)": 7.7, "ωB97M-V in C-PCM": 4.4}}], "net_reaction": {"about": "That bond's reaction with the neutral reagent, between separate molecules in the continuum with no explicit water, each at 1 mol/L but for water, which is pure. The form of [OH][Y]([OH])(<-[OH2])[O][Y]([OH])([OH])<-[OH2] that is used has OH(Y) and OH(Y)(Y) in place of the named form's O(Y)(Y) and OH₂(Y), since none was found that is clearly lower by ωB97M-V. Against eight measured equilibria, ωB97M-V's net reactions are 28 kJ/mol (109%) too favourable for the four in which HF replaces a borate's OH, and 6 (47%) off on average for the rest.", "smiles": "O + [OH][Y]([OH])(<-[OH2])[O][Y]([OH])([OH])<-[OH2] >> [OH][Y]([OH])([OH])<-[OH2] + [OH][Y]([OH])([OH])<-[OH2]", "free_energy_at_25_C_kJ_per_mol": {"ωB97M-V": 42.3, "PBE0-D3(BJ)": 48.7, "r²SCAN-D4": 46.5, "LC-ωPBE-D3(BJ)": 46.8, "CCSD(T)": 42.8, "ωB97M-V in C-PCM": 52.4}, "energy_without_thermal_terms_by_ωB97M-V_kJ_per_mol": 69.0}, "starts_in_the_search": 10866, "doubts": ["Some of these results are doubtful; see the notes after them."], "series": ["M(OH)₂(H₂O)–OM(OH)₂(H₂O), in which what changes is the element M", "Y(OH)₂(H₂O)–OY(OH)₂(H₂O) with each etchant"], "structures_ang": {"the separate cluster": ["O 2.462 2.330 1.285", "Y 1.406 0.470 1.296", "O 2.403 -1.088 2.382", "O -0.642 0.693 2.077", "O 0.980 -0.240 -0.800", "Y -1.080 -0.512 -1.600", "O -1.293 -2.399 -2.552", "O -2.215 -0.353 0.407", "O -1.577 1.175 -2.803", "H 3.329 2.577 1.630", "H 3.303 -1.110 2.731", "H -1.615 0.081 1.150", "H -0.979 1.528 2.429", "H -1.569 -2.657 -3.440", "H -2.640 -1.133 0.794", "H 1.728 -0.575 -1.316", "H -2.001 1.212 -3.670"], "the reactants' complex": ["O -1.971 -1.437 -0.634", "Y -0.003 1.837 0.063", "O 0.258 3.485 1.401", "O 2.141 0.899 0.391", "O -0.692 0.165 1.402", "Y -0.100 -1.960 0.841", "O 2.012 -1.492 1.346", "O -0.104 -4.132 -0.232", "O -0.824 -2.966 2.570", "O -2.207 2.771 -0.274", "O 1.048 3.192 -1.653", "O 0.886 -1.491 -1.364", "O -0.662 0.590 -1.700", "H -1.627 -0.632 -1.138", "H 0.112 4.403 1.653", "H 0.414 -4.279 -1.040", "H 2.850 1.419 0.796", "H 2.289 -1.557 2.271", "H -2.179 -2.103 -1.308", "H -0.955 -3.794 3.045", "H 1.127 4.154 -1.554", "H -2.919 2.207 -0.615", "H -0.597 0.350 2.348", "H -2.607 3.312 0.425", "H -0.040 -4.952 0.281", "H 0.876 3.033 -2.595", "H 1.821 -1.244 -1.313", "H 2.162 -0.038 0.819", "H -0.904 0.919 -2.576", "H 0.395 -0.659 -1.654"], "saddle 1": ["O -0.780 -1.515 -1.684", "Y 1.340 -1.236 -0.549", "O 2.071 -0.137 1.391", "O 3.344 -1.458 -1.277", "O 0.966 0.756 -1.430", "Y -1.480 1.559 0.604", "O 0.077 1.255 2.121", "O -1.319 1.762 -1.767", "O -2.148 -0.552 0.338", "O -0.361 3.695 0.261", "O 1.265 -3.616 -1.054", "O -3.249 2.404 1.426", "O -0.158 -2.004 1.193", "H -1.451 -1.170 -1.012", "H 1.300 0.456 1.751", "H -1.891 1.170 -2.278", "H 3.925 -2.229 -1.259", "H -0.093 1.274 3.073", "H -0.367 1.355 -1.802", "H -3.065 -0.829 0.475", "H -1.028 -2.435 -1.861", "H -0.294 4.059 -0.636", "H 1.627 1.449 -1.294", "H 0.506 3.843 0.671", "H 0.615 -4.172 -0.595", "H 2.099 -4.110 -1.031", "H -3.387 3.277 1.815", "H 2.845 0.438 1.290", "H 0.104 -1.796 2.102", "H -1.013 -1.492 1.019"], "the products' complex": ["O -0.598 -0.202 2.012", "Y -0.371 -1.623 0.186", "O 1.769 -1.150 -0.201", "O -0.069 -3.482 1.183", "O -1.430 0.042 -1.099", "Y 1.124 2.514 -0.012", "O 2.040 4.438 -0.087", "O -0.016 2.260 1.869", "O -0.712 2.485 -1.241", "O -2.741 -2.220 0.373", "O -0.469 -2.743 -1.950", "O 1.822 0.970 -1.712", "O 2.577 0.956 1.106", "H -0.340 -0.521 2.889", "H 2.415 -1.851 -0.367", "H -0.796 2.810 2.030", "H -0.585 -4.252 1.448", "H 1.728 5.296 -0.401", "H -0.380 0.819 1.981", "H -1.444 3.064 -0.987", "H -1.181 1.043 -1.179", "H -3.002 -2.839 1.073", "H -2.145 -0.134 -1.726", "H -3.403 -1.510 0.392", "H -0.603 -3.704 -1.969", "H -1.042 -2.382 -2.645", "H 1.234 0.917 -2.480", "H 1.821 0.054 -1.281", "H 2.347 0.044 0.731", "H 2.450 0.901 2.065"]}, "notes_on_the_results": {"doubts": ["For the reactants' complex: Psi4's energy in water changes by 0.03 eV on another tiling of its cavity."]}, "run_times": ["search by a learned potential (OrbMol-v2) plus a model of solvation (30 atoms): 807 s on 32 vCPUs (AMD EPYC).", "convergence of saddles, with the descents to their ends, by B3LYP-D4 in C-PCM water, in PySCF, 2 runs (30 atoms): 1,211 to 1,444 s each on 16 vCPUs (AMD EPYC, Intel Xeon).", "relaxation of the lowest candidates by B3LYP-D4 in C-PCM water, in PySCF, 4 runs (30 atoms): 258 to 913 s each on 16 vCPUs (AMD EPYC, Intel Xeon).", "search by a learned potential (OrbMol-v2) plus a model of solvation, 7 runs (13 to 30 atoms): 95 to 1,035 s each on 16 vCPUs (AMD EPYC, Intel Xeon).", "vibrations by B3LYP-D4 in C-PCM water, in PySCF, 4 runs (30 atoms): 1,013 to 2,009 s each on 32 vCPUs (AMD EPYC, Intel Xeon).", "def2-TZVPD single points in PySCF, in four functionals in SMD water, and in ωB97M-V also in C-PCM and a vacuum, 6 runs (30 atoms): 867 to 1,530 s each on 8 vCPUs (AMD EPYC, Intel Xeon).", "relaxation of the lowest candidates by B3LYP-D4 in C-PCM water, in PySCF, 2 runs (17 atoms): 325 to 473 s each on 8 vCPUs (AMD EPYC, Intel Xeon).", "vibrations by B3LYP-D4 in C-PCM water, in PySCF, 2 runs (17 atoms): 395 to 551 s each on 16 vCPUs (AMD EPYC).", "def2-TZVPD single points in PySCF, in four functionals in SMD water, and in ωB97M-V also in C-PCM and a vacuum, 5 runs (3 to 17 atoms): 18 to 575 s each on 4 vCPUs (AMD EPYC).", "relaxation of the lowest candidates by B3LYP-D4 in C-PCM water, in PySCF, 3 runs (3 to 13 atoms): 17 to 149 s each on 4 vCPUs (AMD EPYC).", "vibrations by B3LYP-D4 in C-PCM water, in PySCF, 3 runs (3 to 13 atoms): 7 to 194 s each on 4 vCPUs (AMD EPYC, Intel Xeon).", "search by a learned potential (OrbMol-v2) plus a model of solvation, 2 runs (3 to 10 atoms): 10 to 288 s each on 4 vCPUs (AMD EPYC).", "ωB97M-V/def2-QZVPPD single point in SMD water, in PySCF, 3 runs (30 atoms): 304 to 369 s each on 32 vCPUs (AMD EPYC).", "ωB97M-V/def2-QZVPPD single point in SMD water, in PySCF (17 atoms): 184 s on 8 vCPUs (AMD EPYC).", "ωB97M-V/def2-QZVPPD single point in SMD water, in PySCF (13 atoms): 79 s on 4 vCPUs (Intel Xeon)."]}